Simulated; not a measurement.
{"formula": "Hf3Ti2Zn3", "space_group": "Immm", "property": "electric field gradients and quadrupole couplings", "method": {"name": "r²SCAN", "program": "dft", "known_error": "In our tests on 74 crystals, none a known magnet or with a U, 83 quadrupole couplings lay typically 10% from the measured ones, but small ones can be far off, and in four salts with nearly degenerate d orbitals Fe's Mössbauer splittings were mostly 1.6 to 3 times too large."}, "notes": ["The gradients are for atoms at rest. Vzz is the tensor's principal value of largest size. A coupling is the size of eQVzz/h, for the isotope's tabulated quadrupole moment Q (Stone, IAEA, INDC(NDS)-0833, 2021). A site's number counts its element's sites in the structure's order.", "Spin–orbit coupling is left out, which can move the gradients at and beside Hf. In our tests it moved some heavy elements' by next to nothing, and Bi's in Bi₂Se₃ by over half.", "The gradients are those of the magnetic state, whose order, uneven filling of the orbitals or slight distortion can give a site a gradient or an asymmetry that the structure's symmetry forbids. Where it makes a site's atoms differ, the largest is given. An NQR line leaves out the hyperfine field of that order, which would split it.", "The remaining notes are on the crystal's structure and ground state.", "r²SCAN can give a metal moments that are too large, or that the real one lacks, and can choose the wrong order."], "caution": "Some of these results are doubtful; see the notes after them.", "values": {"sites": {"Hf1": {"Vzz_1e21_V_per_m2": 1.12, "asymmetry": 0.8, "isotope": "177Hf", "quadrupole_coupling_size_MHz": 91.2, "highest_NQR_line_MHz": 18.2}, "Hf2": {"Vzz_1e21_V_per_m2": -7.12, "asymmetry": 0.7, "isotope": "177Hf", "quadrupole_coupling_size_MHz": 581, "highest_NQR_line_MHz": 118}, "Ti": {"Vzz_1e21_V_per_m2": 1.44, "asymmetry": 0.57, "isotope": "49Ti", "quadrupole_coupling_size_MHz": 8.62, "highest_NQR_line_MHz": 1.78}, "Zn1": {"Vzz_1e21_V_per_m2": 0.81, "asymmetry": 0.87, "Vzz_axis": "along a", "isotope": "67Zn", "quadrupole_coupling_size_MHz": 2.4, "highest_NQR_line_MHz": 0.648}, "Zn2": {"Vzz_1e21_V_per_m2": -0.82, "asymmetry": 0.06, "Vzz_axis": "along b", "isotope": "67Zn", "quadrupole_coupling_size_MHz": 2.43, "highest_NQR_line_MHz": 0.73}}}, "structure": {"cell": {"a": 3.287, "b": 4.586, "c": 18.828}, "sites": [["Hf", "2a", 0, 0, 0], ["Hf", "4j", 0.5, 0, 0.3747], ["Ti", "4i", 0, 0, 0.2427], ["Zn", "2c", 0.5, 0.5, 0], ["Zn", "4j", 0.5, 0, 0.1266]], "relaxed_in": "r²SCAN", "starting_structure": "a calculated one from the Alexandria database"}, "ground_state": {"method": "r²SCAN", "program": "dft", "energy_above_hull_meV_per_atom": 42, "magnetic_order": "ferromagnetic", "kind_of_order_is_decided_in_this_method": false}, "notes_on_the_results": {"notes": ["At Hf1, Hf2 and Ti, a coarser mesh of k-points may change the gradient by up to a quarter, or by 0.04 × 10²¹ V/m² where it is small.", "Where the asymmetry is near 1, Vzz's sign and axis say little.", "The remaining notes are on the crystal's structure and ground state.", "The magnetic order is undecided, since the lowest states are too close to rank with confidence."]}, "run_times": {"this_property": ["r²SCAN single point with electric field gradients, 2 runs (8 atoms, spin-polarised): 77 s (1,280 k-points) and 2.5 min (3,125 k-points) on 16 vCPUs (AMD EPYC)."]}}